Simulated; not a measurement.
{"formula": "Cs3Ca2PaS6", "space_group": "C2/m", "property": "effective masses", "method": {"name": "r²SCAN+rVV10 without spin–orbit coupling or phonons, as the bare bands' conductivity masses, averaged over each edge's carriers at 300 K", "program": "The DFT code and BoltzTraP2 26.3.1"}, "notes": ["A carrier's mass is the harmonic mean over directions.", "The distance to the next band is the least at one k-point, among the states within 0.1 eV of the edge.", "A density-of-states mass gives the effective density of states at 300 K, and can lie under the conductivity mass where a band isn't parabolic.", "Values are capped at 50 mₑ. A heavier mass is only rough, and the interpolation's noise can make it far too light.", "In reality an actinide's 5f bands are much changed by spin–orbit coupling and by correlation, which are left out, so the figures for any edge that is made of them are only a rough guide.", "Coordinates of k are in the reciprocal axes of the conventional cell.", "The remaining notes are on the crystal's structure and ground state.", "Few compounds of Pa have been made, so a missing competing phase is likelier than usual.", "The gap in r²SCAN+rVV10 is typically 20 to 30% too narrow, by our tests.", "With spin–orbit coupling a gap in r²SCAN+rVV10 is usually too narrow, so it needn't be nearer the real one than the gap without."], "caution": "Some of these results are doubtful; see the notes after them.", "values": {"electron_mass_mₑ": "over 50", "electron_masses_by_direction_mₑ": {"at 5° from the normal to the bc plane": 46, "along b": 50, "at 5° from c": "over 50"}, "electron_density_of_states_mass_mₑ": 20, "effective_density_of_conduction_states_at_300_K_per_cm3": 2.3e+21, "conduction_bottom_at": "near k = (0.11, 1, 0.39)", "distance_to_the_next_conduction_band_eV": 0.16, "hole_mass_mₑ": 2.7, "hole_masses_by_direction_mₑ": {"at 3° from [101]": 2.1, "along b": 3.1, "at 7° from [10−1]": 3.1}, "hole_density_of_states_mass_mₑ": 4.5, "effective_density_of_valence_states_at_300_K_per_cm3": 2.4e+20, "valence_top_at": "near k = (0.11, 1, 0.39)", "distance_to_the_next_valence_band_eV": 0.04}, "structure": {"cell": {"a": 7.141, "b": 12.356, "c": 8.337, "beta": 106.45}, "sites": [["Cs", "2a", 0, 0, 0], ["Cs", "4g", 0, 0.3259, 0], ["Ca", "4h", 0, 0.166, 0.5], ["Pa", "2d", 0, 0.5, 0.5], ["S", "4i", 0.2506, 0, 0.6866], ["S", "8j", 0.2172, 0.3438, 0.6828]], "relaxed_in": "r²SCAN+rVV10", "starting_structure": "a calculated one from the Alexandria database"}, "ground_state": {"method": "r²SCAN+rVV10", "program": "dft", "energy_above_hull_meV_per_atom": 0, "magnetic_order": "none"}, "notes_on_the_results": {"notes": ["Electrons, whose edge lies at a point near k = (0.11, 1, 0.39): 46.1 mₑ at 5° from the normal to the bc plane, 49.5 along b and 120 at 5° from c, with a harmonic mean of 60. Their density-of-states mass, with all bands and valleys, is 20.3 mₑ. At the edge's own wavevector, the next band lies 0.28 eV higher. Among the states within 0.1 eV of the edge, that vertical distance falls to about 0.16 eV.", "HSE06 puts the conduction bottom at zone-boundary point k = (0, 1, 0.5), so the electrons' masses may differ from these.", "HSE06 puts the valence top at zone-boundary point k = (0, 1, 0.5), so the holes' masses may differ from these."], "on_the_method": {"known_error": "We have no test on bands as narrow as its electrons', whose masses depend strongly on the functional, and whose real carriers often hop as small polarons."}}, "run_times": {"this_property": ["r²SCAN+rVV10 single point with band energies, 5 runs (12 atoms, 24 k-points): from 6 s (bands at 55 k-points) to 22 s (bands at 320 k-points) on 16 vCPUs (AMD EPYC), summing to 78 s.", "r²SCAN+rVV10 single point with band energies (12 atoms, 24 k-points, bands at 1 k-point): 10 s on 4 vCPUs (Intel Xeon).", "BoltzTraP2, band interpolation and Boltzmann transport (12 atoms, 11 bands, 471 irreducible k-points): 9 s on 4 vCPUs (AMD EPYC).", "Together these used 22 vCPU-minutes."]}}